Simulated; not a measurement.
{"formula": "AcNiSn2", "space_group": "Cmcm", "property": "Mössbauer parameters", "of": {"nucleus": "119Sn"}, "method": {"name": "r²SCAN", "program": "dft", "known_error": "In our tests its isomer shifts missed 27 measured ones by 0.12 mm/s on average, and its splittings were typically a quarter off, and too large for tin(II)."}, "notes": ["The parameters are for atoms at rest. Velocities are for the γ ray of 23.87 keV. The splitting has the sign of eQVzz, for the excited level's tabulated quadrupole moment Q of −132 mb (Stone, IAEA, INDC(NDS)-0833, 2021). A site's number counts its element's sites in the structure's order.", "The isomer shift is against CaSnO₃ or SnO₂, from the density at the nucleus by a straight line that is fitted to the measured shifts of 27 sites. How well it ranks similar crystals hasn't been tested.", "Spin–orbit coupling is left out, which can move the gradients at and beside Sn. In our tests it moved some heavy elements' by next to nothing, and Bi's in Bi₂Se₃ by over half."], "values": {"sites": {"Sn1": {"isomer_shift_mm_per_s": 1.93, "quadrupole_splitting_mm_per_s": -1.05, "Vzz_1e21_V_per_m2": 11.7, "asymmetry": 0.72, "Vzz_axis": "along c"}, "Sn2": {"isomer_shift_mm_per_s": 1.78, "quadrupole_splitting_mm_per_s": 1.28, "Vzz_1e21_V_per_m2": -15.4, "asymmetry": 0.14, "Vzz_axis": "along b"}}, "mean_isomer_shift_mm_per_s": 1.86}, "structure": {"cell": {"a": 4.641, "b": 18.583, "c": 4.626}, "sites": [["Ac", "4c", 0, 0.1097, 0.25], ["Ni", "4c", 0, 0.3165, 0.25], ["Sn", "4c", 0, 0.4528, 0.25], ["Sn", "4c", 0, 0.7496, 0.25]], "relaxed_in": "r²SCAN", "starting_structure": "a guess, made by putting other elements into another crystal's structure, and relaxing or resizing it with learned potentials"}, "ground_state": {"method": "r²SCAN", "program": "dft", "energy_above_hull_meV_per_atom": 0, "magnetic_order": "none"}, "notes_on_the_results": {"notes": ["By Löwdin's projections, Sn1's valence shell holds 1.31 s and 2.81 p electrons, of which the p orbital along the axis of Vzz holds 0.83 electrons, and the two across it 0.99 each on average; Sn2's valence shell holds 1.35 s and 2.82 p electrons, of which the p orbital along the axis of Vzz holds 1.08 electrons, and the two across it 0.87 each on average. These counts move charge from anions to cations, so they compare only between sites with like neighbours, and to about 0.03 electron. In our tests such counts followed large changes of a gradient, but not always those of about 10%. In a few test crystals an s electron was worth about +3.6 mm/s of shift, and a p electron −0.4."]}, "run_times": {"this_property": ["r²SCAN single point with electric field gradients, 2 runs (8 atoms): 25 s (1,944 k-points) and 25 s (1,008 k-points) on 16 vCPUs (Intel Xeon).", "r²SCAN single point (8 atoms, 448 k-points): 90 s on 4 vCPUs (Intel Xeon).", "Together these used 19 vCPU-minutes."]}}